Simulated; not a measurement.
{"material": "amorphous SiO₂/largely crystalline HfO₂ with an oxide layer of 75% Ca and 25% P", "family": "dipole layers between amorphous silica and largely crystalline hafnia", "design": {"dopant": "P", "codopant": "Ca", "share": 75}, "added_cations_1e14_per_cm2": {"Ca": 5.44, "P": 1.81}, "method": "Learned potentials made this structure. NEP89 quenched the two films, and PET-MAD relaxed them, and then, with every mass set to 25 u, melted the middle of the stack at 5000 K, held it at 3200 K for 4.5 ps, cooled it to 1400 K in 9 ps and then to 100 K, and relaxed it. r²SCAN at 500 eV (PAW, Γ point, dipole correction) then relaxed it for up to 12 steps, towards 0.12 eV/Å. Atoms tagged 0 stayed where the potentials put them, and those tagged 2 moved as one body. The undoped stacks' and crystalline oxides' values were calculated beforehand in the DFT code, with the same PAW files. A threshold shift is the vacuum step of a blank, which is the same stack with a layer of HfO₂, less this stack's. In trials with P alone, no chain of bonds joined the silica to the hafnia in 3 of 16 cells. The shift of such a cell is that of two separate faces with the oxide between them, and not of a bonded gate stack.", "check_against_measurements": "This method missed its check: for six elements, differences between mean shifts were 0.32 V off, where 0.25 was allowed and predicting no change gives 0.44. That supports a large change's direction, and not its size. The other quantities are unchecked. No measured shift was compared for Ca. No measured shift was compared for P.", "limits": "There is no silicon channel, gate metal or fixed charge, and the layer was put at the interface by hand. The potentials have no explicit long-range electrostatics. PET-MAD's energies favour large dipoles more than r²SCAN's do, so it probably exaggerates differences between layers. The slab's free faces can set its gap. The melt's height is fixed by an assumed volume for each oxide, which the added thickness mostly repeats.", "note": "This is one small glass. Its step scatters from glass to glass by 0.6 to 1.2 V, depending on the layer, so only the mean of many is a prediction. A state's shares are as the DFT code divides it among the atoms, and another division would give other shares.", "zero_of_the_shifts": "The blank only adds HfO₂ to HfO₂, which should shift nothing, yet its vacuum step lies 0.26 ± 0.05 V from that of the stack with no layer, for an unknown cause. So the zero of these shifts is unsure by about that much, and those from the blank were mostly more negative than the measured ones.", "threshold_shift_of_all_cells_V": {"mean": -0.69, "standard_error": 0.088, "cells": 128, "mean_from_the_stack_with_no_layer": -0.425}, "r2SCAN": {"vacuum_step_hafnia_less_silica_eV": -1.299, "slab_gap_eV": 4.123, "highest_filled_state_shares": {"Si": 0.0, "O": 0.94, "Hf": 0.03, "Ca": 0.03, "P": 0.0}, "lowest_empty_state_shares": {"Si": 0.0, "O": 0.39, "Hf": 0.61, "Ca": 0.0, "P": 0.0}, "threshold_shift_V": -0.317, "largest_force_left_eV_per_angstrom": 0.227, "dopants": {"Ca": {"effective_coordination_number": 4.38, "oxygen_bond_angstrom": 2.312, "share_of_its_oxygens_on_Si": 0.23, "share_of_its_oxygens_on_Hf": 0.64}, "P": {"effective_coordination_number": 3.92, "oxygen_bond_angstrom": 1.54, "share_of_its_oxygens_on_Si": 0.12, "share_of_its_oxygens_on_Hf": 0.5}}, "Si_O_Si_bridges": 47, "oxygens_on_one_Si": 3, "O_O_bonds": 0}, "structure_from_the_learned_potentials": {"cell_angstrom": [10.5, 10.5, 29.0], "elements": "Si O Si O O O O O O Si O O O O Si Si O Si O Si O O O O Si O Si Si O O Si O O Si Si Si O O O Si O Si O O O Si Si Si Si O O O O O O O O O O O Si Si O O Si O O Si O O O O Hf O O O O O O O O O O O Hf Hf Hf O Hf O O O O O Hf Hf O O Hf O Hf O O O Hf O O O O Hf Hf O O Hf O O O O Hf Hf O O Hf Hf O O Hf O O Hf O O O Hf Hf O O O Hf O Hf O Hf O O O Ca Ca O O O O P Ca Ca O Ca P O O Ca O O", "tags": "1110101011001010111000011000011000001001101011011110011011100010000111001111212221121112122211122121222212112221222121112112111221111221122122221111111111111111111", "positions_angstrom": [[4.987, 9.615, 11.744], [10.329, 0.937, 10.198], [1.315, 8.456, 10.766], [9.895, 1.526, 6.175], [4.677, 0.72, 11.616], [2.95, 8.216, 5.452], [4.017, 8.902, 12.79], [3.954, 6.67, 8.877], [8.29, 2.887, 12.831], [0.025, 0.463, 11.745], [7.539, 0.433, 5.406], [5.524, 9.154, 5.378], [1.368, 7.095, 11.652], [8.316, 4.594, 7.818], [7.925, 9.454, 11.485], [4.426, 3.384, 8.7], [3.232, 2.736, 12.53], [7.214, 4.578, 9.006], [1.959, 2.334, 10.384], [0.412, 2.685, 6.718], [1.203, 8.597, 7.364], [1.874, 0.763, 8.342], [1.94, 2.366, 6.301], [7.324, 6.058, 9.709], [8.156, 6.286, 11.094], [10.326, 4.081, 6.153], [7.068, 9.426, 5.848], [8.041, 10.284, 8.447], [0.317, 2.795, 8.346], [5.0, 6.527, 14.671], [1.715, 2.853, 11.903], [9.375, 7.399, 7.398], [2.1, 6.208, 6.947], [9.219, 7.242, 5.78], [4.06, 9.236, 6.107], [2.875, 1.327, 7.152], [0.674, 1.748, 12.554], [3.12, 4.274, 8.372], [8.546, 5.795, 5.455], [7.301, 3.665, 11.909], [6.55, 9.707, 12.346], [1.636, 7.568, 6.174], [8.164, 7.854, 11.502], [5.764, 4.244, 8.347], [7.423, 3.536, 10.27], [4.56, 2.322, 11.673], [8.265, 1.59, 6.283], [4.016, 8.3, 9.143], [0.78, 5.724, 10.971], [4.552, 2.968, 10.228], [7.697, 10.05, 9.997], [0.289, 7.352, 5.248], [3.415, 0.221, 6.108], [9.67, 5.752, 10.902], [2.605, 8.715, 9.835], [9.588, 9.929, 8.111], [7.418, 5.316, 12.209], [5.065, 8.856, 10.282], [9.098, 10.319, 12.228], [7.849, 1.303, 7.862], [10.303, 8.498, 8.161], [2.657, 5.803, 8.421], [1.417, 5.796, 9.47], [7.112, 9.356, 7.48], [8.732, 4.411, 6.274], [4.313, 8.902, 7.658], [8.168, 8.371, 5.246], [0.959, 1.684, 9.307], [1.09, 9.73, 11.746], [0.047, 8.258, 9.746], [4.19, 2.051, 7.798], [7.878, 3.098, 5.782], [4.446, 10.277, 16.844], [5.973, 5.736, 18.133], [0.808, 5.982, 20.112], [2.938, 9.021, 16.23], [0.786, 4.321, 23.753], [4.493, 3.11, 19.315], [4.287, 4.321, 23.753], [0.787, 9.57, 23.753], [9.539, 1.912, 21.744], [4.262, 0.73, 20.18], [9.518, 8.959, 18.109], [7.787, 9.569, 23.752], [5.97, 1.787, 19.613], [4.14, 4.776, 18.232], [7.742, 9.773, 18.344], [4.288, 9.57, 23.753], [2.72, 7.429, 19.698], [6.038, 9.887, 21.933], [6.036, 1.914, 21.744], [9.538, 9.886, 21.932], [7.785, 5.976, 20.049], [5.407, 9.154, 15.367], [0.815, 5.095, 18.262], [2.536, 8.419, 23.324], [4.284, 7.13, 23.691], [4.296, 5.962, 20.135], [9.538, 3.17, 23.326], [2.147, 3.535, 18.469], [4.288, 5.755, 22.223], [7.789, 4.32, 23.754], [7.79, 7.128, 23.694], [4.289, 1.88, 23.7], [9.673, 7.608, 19.618], [2.537, 4.639, 21.935], [6.034, 0.567, 18.015], [0.031, 5.568, 13.993], [9.538, 4.634, 21.931], [6.038, 3.169, 23.327], [9.538, 8.419, 23.324], [7.772, 8.52, 19.953], [0.787, 7.128, 23.697], [4.289, 0.508, 22.228], [2.532, 7.165, 21.74], [4.333, 8.461, 19.333], [0.788, 1.879, 23.699], [4.144, 4.058, 16.448], [7.994, 4.883, 18.276], [3.801, 8.055, 14.637], [2.539, 1.917, 21.745], [2.61, 6.186, 18.086], [9.37, 2.055, 19.602], [2.537, 3.171, 23.328], [0.731, 1.201, 19.918], [1.072, 8.518, 19.502], [2.676, 1.857, 19.524], [6.039, 4.637, 21.935], [6.038, 7.163, 21.741], [6.045, 7.313, 19.548], [9.836, 3.724, 18.638], [7.458, 3.132, 19.226], [7.812, 0.694, 20.08], [7.789, 0.505, 22.226], [0.787, 5.756, 22.224], [9.02, 1.097, 17.835], [4.5, 1.198, 15.544], [7.787, 1.878, 23.695], [0.789, 0.507, 22.227], [2.217, 6.613, 14.769], [7.79, 5.754, 22.224], [9.541, 7.162, 21.742], [6.037, 8.42, 23.323], [2.538, 9.891, 21.936], [1.233, 4.38, 11.749], [0.121, 0.741, 15.977], [1.081, 9.715, 17.493], [8.966, 4.076, 14.646], [6.494, 8.332, 17.784], [9.589, 6.258, 18.127], [8.208, 10.173, 16.056], [7.832, 5.052, 16.323], [1.301, 5.374, 14.786], [2.554, 2.497, 16.134], [4.388, 4.469, 14.316], [2.124, 4.124, 14.364], [6.584, 0.57, 14.586], [9.138, 0.91, 16.256], [2.81, 0.818, 17.815], [0.844, 4.958, 16.238], [6.676, 7.012, 16.017], [8.45, 2.051, 15.534], [5.757, 3.144, 12.449]]}, "structure_after_r2SCAN": {"cell_angstrom": [10.5, 10.5, 29.0], "elements": "Si O Si O O O O O O Si O O O O Si Si O Si O Si O O O O Si O Si Si O O Si O O Si Si Si O O O Si O Si O O O Si Si Si Si O O O O O O O O O O O Si Si O O Si O O Si O O O O Hf O O O O O O O O O O O Hf Hf Hf O Hf O O O O O Hf Hf O O Hf O Hf O O O Hf O O O O Hf Hf O O Hf O O O O Hf Hf O O Hf Hf O O Hf O O Hf O O O Hf Hf O O O Hf O Hf O Hf O O O Ca Ca O O O O P Ca Ca O Ca P O O Ca O O", "tags": "1110101011001010111000011000011000001001101011011110011011100010000111001111212221121112122211122121222212112221222121112112111221111221122122221111111111111111111", "positions_angstrom": [[5.072, 9.509, 11.652], [10.329, 0.926, 10.186], [1.345, 8.468, 10.75], [9.895, 1.526, 6.175], [4.746, 0.59, 11.439], [2.95, 8.216, 5.452], [4.116, 8.751, 12.68], [3.954, 6.67, 8.877], [8.448, 2.73, 12.584], [0.044, 0.452, 11.729], [7.539, 0.433, 5.406], [5.524, 9.154, 5.378], [1.39, 7.101, 11.63], [8.316, 4.594, 7.818], [7.991, 9.376, 11.464], [4.426, 3.384, 8.7], [3.373, 2.546, 12.515], [7.215, 4.567, 8.99], [1.929, 2.302, 10.518], [0.412, 2.685, 6.718], [1.203, 8.597, 7.364], [1.874, 0.763, 8.342], [1.94, 2.366, 6.301], [7.339, 6.031, 9.715], [8.204, 6.209, 11.086], [10.326, 4.081, 6.153], [7.068, 9.426, 5.848], [8.041, 10.284, 8.447], [0.317, 2.795, 8.346], [5.258, 6.169, 14.306], [1.756, 2.872, 12.12], [9.375, 7.399, 7.398], [2.1, 6.208, 6.947], [9.219, 7.242, 5.78], [4.06, 9.236, 6.107], [2.875, 1.327, 7.152], [0.65, 1.694, 12.608], [3.12, 4.274, 8.372], [8.546, 5.795, 5.455], [7.379, 3.556, 11.816], [6.602, 9.611, 12.314], [1.636, 7.568, 6.174], [8.218, 7.773, 11.525], [5.764, 4.244, 8.347], [7.448, 3.476, 10.183], [4.647, 2.18, 11.584], [8.265, 1.59, 6.283], [4.036, 8.282, 9.126], [0.828, 5.723, 10.934], [4.561, 2.959, 10.216], [7.72, 9.992, 9.992], [0.289, 7.352, 5.248], [3.415, 0.221, 6.108], [9.717, 5.686, 10.878], [2.652, 8.729, 9.841], [9.588, 9.929, 8.111], [7.475, 5.196, 12.166], [5.163, 8.75, 10.209], [9.146, 10.236, 12.216], [7.849, 1.303, 7.862], [10.303, 8.498, 8.161], [2.657, 5.803, 8.421], [1.398, 5.859, 9.417], [7.112, 9.356, 7.48], [8.732, 4.411, 6.274], [4.313, 8.902, 7.658], [8.168, 8.371, 5.246], [0.991, 1.714, 9.356], [1.138, 9.739, 11.724], [0.066, 8.274, 9.744], [4.19, 2.051, 7.798], [7.878, 3.098, 5.782], [4.65, 9.578, 16.808], [6.236, 5.221, 17.754], [1.104, 5.526, 19.743], [3.121, 8.404, 16.035], [1.08, 3.904, 23.383], [4.798, 2.63, 18.874], [4.582, 3.904, 23.383], [1.081, 9.153, 23.383], [9.833, 1.494, 21.374], [4.562, 0.277, 19.806], [9.795, 8.429, 17.75], [8.082, 9.152, 23.382], [6.27, 1.322, 19.242], [4.399, 4.283, 17.799], [8.047, 9.284, 18.015], [4.583, 9.152, 23.383], [3.007, 6.979, 19.296], [6.332, 9.47, 21.563], [6.33, 1.497, 21.374], [9.833, 9.469, 21.562], [8.046, 5.524, 19.664], [5.606, 8.632, 15.225], [1.1, 4.614, 17.918], [2.831, 8.002, 22.954], [4.578, 6.712, 23.321], [4.595, 5.578, 19.752], [9.833, 2.753, 22.956], [2.425, 3.06, 18.136], [4.582, 5.337, 21.853], [8.084, 3.903, 23.384], [8.084, 6.711, 23.324], [4.583, 1.463, 23.33], [9.952, 7.118, 19.261], [2.832, 4.222, 21.565], [6.351, 0.052, 17.675], [0.065, 5.452, 13.826], [9.833, 4.217, 21.561], [6.332, 2.752, 22.957], [9.833, 8.002, 22.954], [8.053, 8.061, 19.626], [1.082, 6.711, 23.327], [4.583, 0.09, 21.858], [2.826, 6.748, 21.37], [4.571, 8.057, 18.733], [1.083, 1.462, 23.329], [4.25, 3.579, 16.014], [8.28, 4.395, 17.901], [4.042, 7.67, 14.387], [2.834, 1.5, 21.375], [2.89, 5.702, 17.72], [9.665, 1.585, 19.239], [2.832, 2.754, 22.958], [1.017, 0.736, 19.595], [1.347, 8.045, 19.157], [2.951, 1.395, 19.187], [6.333, 4.22, 21.565], [6.333, 6.745, 21.371], [6.346, 6.808, 19.161], [10.126, 3.231, 18.246], [7.76, 2.649, 18.844], [8.113, 0.239, 19.716], [8.083, 0.087, 21.856], [1.082, 5.339, 21.854], [9.382, 0.571, 17.488], [4.658, 0.556, 15.472], [8.082, 1.461, 23.325], [1.084, 0.09, 21.857], [2.567, 5.925, 14.283], [8.084, 5.336, 21.854], [9.835, 6.745, 21.372], [6.332, 8.002, 22.953], [2.833, 9.474, 21.566], [1.422, 4.412, 11.628], [0.387, 0.247, 15.562], [1.282, 9.245, 17.166], [9.319, 3.541, 14.403], [6.85, 7.797, 17.434], [9.872, 5.763, 17.781], [8.495, 9.656, 15.733], [8.114, 4.552, 15.971], [1.355, 4.995, 14.428], [2.852, 1.796, 15.755], [4.327, 4.276, 13.955], [1.781, 3.552, 13.863], [6.682, 0.163, 14.582], [9.416, 0.394, 15.901], [3.001, 0.255, 17.559], [1.107, 4.554, 15.896], [7.008, 6.546, 15.582], [8.68, 1.54, 15.245], [5.871, 2.973, 12.36]]}, "run_times": ["melt and quench of 2 cells with the learned potential PET-MAD, 64 runs (163 atoms): 2,156 to 5,299 s each on 4 vCPUs (AMD EPYC, Intel Xeon).", "r²SCAN relaxation, 128 runs (163 atoms): 114 to 1,486 s each on 16 vCPUs (AMD EPYC, Intel Xeon).", "HSE06 single point, 4 runs (163 atoms): 415 to 686 s each on 16 vCPUs (AMD EPYC, Intel Xeon)."]}